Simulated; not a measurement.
{"formula": "Ba3In2O6", "space_group": "I4/mmm", "property": "point defect", "of": {"defect": "interstitial H"}, "method": {"name": "r²SCAN supercell at one k-point, searched from several starting structures in PBEsol, relaxed in VASP, given its energies by single points in our DFT code, corrected for its size, and set against HSE06's band edges", "program": "VASP 6.6.1 for the supercells' structures, with our DFT code for their energies, our DFT code for the band edges and the permittivity, and pydefect 0.10.1 for the correction", "known_error": "Hydrogen's levels were 0.07 eV from measured ones on average in eight semiconductors; formation energies were 0.5 eV off for Schottky and Frenkel pairs, nearly all in halides, and a like calculation of neutral oxygen vacancies was 0.8 eV off. All those tests but the oxygen vacancies' had VASP's energies for the supercells, and not our DFT code's. The cells weren't relaxed again in our DFT code, which would usually change the energies only slightly."}, "notes": ["Charges from +1 to −1 were calculated, in a supercell of 99 atoms whose images lie 12.6 Å apart. There, at one mean-value k-point, away from Γ, VASP relaxed eleven defect structures with PBEsol, and then, with r²SCAN, the best at each charge that the defect held. A relaxation stops, often at its first step in the second functional, once it is predicted to gain under 4 meV more in the first or 8 meV in the second, and that gain is counted. One that runs out of steps may have up to 50 meV left. The size correction (after Kumagai and Oba) uses a static permittivity of 17 to 25 by axis.", "Only its likeliest places were calculated, so a lower one may have been missed. Only the nearest neighbours are listed, so longer bonds may be left out.", "The remaining notes are on the crystal's structure and ground state.", "The gap of an oxide of Zn, Cd, In or tetravalent Sn in r²SCAN is often half the real one."], "structure": {"cell": {"a": 4.203, "c": 21.653}, "sites": [["Ba", "2a", 0, 0, 0], ["Ba", "4e", 0, 0, 0.1831], ["In", "4e", 0, 0, 0.3977], ["O", "4e", 0, 0, 0.3016], ["O", "8g", 0, 0.5, 0.084]], "relaxed_in": "r²SCAN", "starting_structure": "a measured one from the Crystallography Open Database"}, "values": {"host_band_gap_eV": 2.1, "stable_charges": [1, -1], "transition_levels": [{"charges": "+1/-1", "above_valence_band_eV": 1.86, "below_conduction_band_eV": 0.24}], "formation_energy_with_fermi_level_at_valence_band_top_eV": {"+1": -1.08, "-1": 2.64}, "formation_energy_with_fermi_level_in_mid_gap_eV": -0.03, "growth_for_these_energies": {"favours_the_defect": "most", "chemical_potentials_from_elements_at_0_K_eV": {"H": -0.71}, "in_equilibrium_with": ["H₂ gas at 1000 K and 1 bar"]}}, "ground_state": {"method": "r²SCAN", "program": "our DFT code", "energy_above_hull_meV_per_atom": 0, "magnetic_order": "none"}, "notes_on_the_results": {"notes": ["Aligned by the mean electrostatic potential, HSE06's valence-band top lies 0.57 eV below r²SCAN's, and its conduction-band bottom 0.19 eV above r²SCAN's, whose gap is 1.33 eV with the supercell's settings. Unless it is said below, a deep level stays put while those edges move, so its depth changes by that edge's shift.", "The formation energies and levels are from single points in our DFT code with r²SCAN, at the same k-point, on the structures that VASP relaxed: the perfect cell's and the defect's at charges of +1 and −1. The elements' energies are our DFT code's too, as the chemical potentials are. The structures, the spins and the orbitals that decide which states count are VASP's. So are r²SCAN's own gap and band edges above.", "The level (+1/−1) takes more than one electron at once (negative U), and there the charge 0 lies 0.23 eV higher by a hydrogen-like estimate.", "At a charge of +1, it has 1 O at 1.02 Å. At a charge of −1, it has 2 In at 2.06 Å and 4 Ba at 2.94 Å.", "H₂ is taken as no richer than at 1000 K and 1 bar, and all else is at 0 K. Steam and hydrogen's other gaseous compounds are counted only as solids at 0 K, so in a crystal that hydrogen reduces easily the true formation energy is higher. With the Fermi level less than 1.08 eV above the valence-band top its energy is below zero, so it would form until it had pushed the Fermi level back."]}, "run_times": {"this_property": ["Our DFT code, r²SCAN single point, 4 runs: from 6 s (11 atoms, 64 k-points) to 88 s (100 atoms, 1 k-point, charged cell) on 4 vCPUs, summing to 3.7 min.", "Our DFT code, HSE06 single point with band energies (11 atoms, 147 k-points, bands at 2 k-points): 84 s on 16 vCPUs (AMD EPYC).", "Our DFT code, r²SCAN single point with band energies (11 atoms, 147 k-points, bands at 4 k-points): 22 s on 4 vCPUs (Intel Xeon).", "Our DFT code, r²SCAN DFPT Γ-point phonons, permittivity and Born charges with their ground state (11 atoms, 100 k-points, further k-points of its own for the field's response): 35 s on 16 vCPUs (AMD EPYC).", "pydefect, finite-size charge corrections, 11 runs: 2 to 3 s each on 4 vCPUs (AMD EPYC), summing to 25 s.", "Its runs, timed or not, include those on the perfect crystal, and any on an element, but not those behind its hull of competing phases."]}}